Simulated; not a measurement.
{"formula": "CsLiLaCl5", "space_group": "C2/c", "property": "refractive index and optical absorption", "method": {"name": "r²SCAN+rVV10 by independent particles, moved to HSE06's gap, without excitons, local fields, phonons or spin–orbit coupling", "program": "dft", "known_error": "In our tests on 54 crystals with direct gaps over 1.2 eV, it missed the refractive index measured below the gap by 3% on average, while Abbe numbers were about a quarter too high, and absorption near the edge was often only half the measured."}, "notes": ["r²SCAN+rVV10 misplaces the f levels of La, so the transitions from or to them are unreliable.", "The onsets rest on HSE06's gap, which is too narrow in such halides, and leave out excitons, which lower a real edge and so take back part of that error. In our tests on five, that gap lay from 1.5 eV under the measured edge of absorption to 0.3 above it.", "The remaining notes are on the crystal's structure and ground state.", "The gap of a halide in r²SCAN+rVV10 is typically 25 to 35% too narrow, by our tests."], "caution": "Some of these results are doubtful; see the notes after them.", "structure": {"cell": {"a": 8.963, "b": 12.444, "c": 10.189, "beta": 110.49}, "sites": [["Cs", "4e", 0, 0.3546, 0.25], ["Li", "4e", 0, 0.6887, 0.25], ["La", "4a", 0, 0, 0], ["Cl", "4e", 0, 0.0869, 0.25], ["Cl", "8f", 0.105, 0.2024, 0.6113], ["Cl", "8f", 0.1887, 0.4233, 0.929]], "relaxed_in": "r²SCAN+rVV10", "starting_structure": "a calculated one from the Alexandria database"}, "values": {"refractive_index_at_long_wavelengths": 1.62, "electronic_permittivity": 2.63, "refractive_index_at_589_nm": 1.64, "refractive_index_at_589_nm_by_polarisation": {"at 16° from c": 1.63, "at 36° from a": 1.65, "along b": 1.66}, "birefringence_at_long_wavelengths": 0.029, "birefringence_at_589_nm": 0.031, "abbe_number": 44, "onset_of_direct_absorption_at_1_per_μm_eV": 6.33, "onset_above_band_gap_eV": 0.04, "onset_of_direct_absorption_at_10_per_μm_eV": 6.47, "direct_absorption_at_589_nm_per_μm": 0, "efficiency_of_an_ideal_solar_cell_0.5_μm_thick_by_direct_absorption_percent": 0.0}, "ground_state": {"method": "r²SCAN+rVV10", "program": "dft", "energy_above_hull_meV_per_atom": 89, "magnetic_order": "none"}, "notes_on_the_results": {"notes": ["Every transition is moved up by 1.18 eV, which makes the least direct gap 6.29 eV, as in HSE06. That is also its band gap.", "The transition across r²SCAN+rVV10's least direct gap, at Γ, is forbidden or nearly so: its Kane energy 2|p|²/m is under 0.01 eV. The first transition at that point whose mean Kane energy is 1 eV or more lies 0.69 eV higher.", "The polarisations' onsets lie close together: their spread, from where one reaches 1 per μm to where all do, is 0.05 eV.", "Up to 13 eV, the mean ε₂, smoothed by 0.1 eV, has peaks of 3.0 at 7.4 eV and 3.3 at 10.2 eV.", "Spin–orbit coupling, which is left out, narrows the band gap by 0.10 eV, and may move the onsets by as much."]}, "run_times": {"this_property": ["HSE06 single point with band energies (16 atoms, 12 k-points, bands at 6 k-points): 11 s on 16 vCPUs (AMD EPYC).", "r²SCAN+rVV10 single point with independent-particle optics (16 atoms, 45 k-points, 174 bands, k·p interpolation between the k-points): 35 s on 16 vCPUs (Intel Xeon).", "r²SCAN+rVV10 single point with independent-particle optics (16 atoms, 45 k-points, 1 k-point for the optics, 74 empty bands): 33 s on 16 vCPUs (Intel Xeon).", "Together these used 21 vCPU-minutes."]}}